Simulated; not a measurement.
{"series": "Loss of OMe from M(NEt2)(OMe)3 as a radical, in the gas", "what_changes": "the central atom, M", "about": "These values are gathered from the members' own records, and the series may have further members that aren't given here. A pair of members is compared in the methods that have both. The methods disagree on it if two put it in opposite orders, each by more than any stated margin, and it's otherwise too close to tell if one is within that margin. Signs are counted likewise. A percentage is null where the mean size is within the margin. Agreement between methods doesn't show that they're right.", "quantities": [{"quantity": "the reaction's enthalpy at 298 K, in kJ/mol", "methods_and_checks": [{"for": ["Ti(NEt2)(OMe)3", "Zr(NEt2)(OMe)3", "Hf(NEt2)(OMe)3"], "about": "Single points, in Gaussian bases, on PBE0-D3(BJ) structures, with shared vibrational and spin–orbit terms. CCSD(T) is in a triple-zeta basis, with MP2's correction to quadruple zeta. A member may never have been made. The check that follows covers only the members that are marked as within it. On 30 measured transition metals' bond enthalpies (nearly all to F, Cl or methyl, and none of them to Zr or Hf), ωB97M-V is off by a mean of 18 kJ/mol (4.8%), and passes the marks that were set beforehand."}, {"for": ["Si(NEt2)(OMe)3"], "about": "Single points, in Gaussian bases, on PBE0-D3(BJ) structures, with shared vibrational and spin–orbit terms. CCSD(T) is in a triple-zeta basis, with MP2's correction to quadruple zeta. A member may never have been made. The check that follows covers only the members that are marked as within it. On 36 measured main-group bond enthalpies (nearly all to H, halogens or alkyls, and none of them to Ga or In), ωB97M-V is off by a mean of 10 kJ/mol (3.1%), and passes the marks that were set beforehand."}], "members": [{"member": "Ti(NEt2)(OMe)3", "note": "ωB97M-V's reaction energy is 30 kJ/mol below CCSD(T)'s 425 (both electronic), so the main value is unsure.", "ωB97M-V": 381.3, "PBE0-D3(BJ)": 380.7, "r²SCAN-D4": 399.0, "ωB97M(2)": 402.9, "CCSD(T)": 411.1}, {"member": "Zr(NEt2)(OMe)3", "ωB97M-V": 466.4, "PBE0-D3(BJ)": 447.1, "r²SCAN-D4": 442.8, "ωB97M(2)": 468.9, "CCSD(T)": 472.6}, {"member": "Hf(NEt2)(OMe)3", "ωB97M-V": 485.2, "PBE0-D3(BJ)": 463.7, "r²SCAN-D4": 459.8, "ωB97M(2)": 487.3, "CCSD(T)": 497.4}, {"member": "Si(NEt2)(OMe)3", "ωB97M-V": 514.3, "PBE0-D3(BJ)": 480.8, "r²SCAN-D4": 473.5, "ωB97M(2)": 513.1, "CCSD(T)": 518.0}], "agreement": {"margin": 4.0, "all methods": {"on_each_member's_sign": {"agree": 4, "disagree": 0}, "on_each_pair's_order": {"agree": 6, "disagree": 0}}, "PBE0-D3(BJ) against ωB97M-V": {"on_each_member's_sign": {"agree": 4, "disagree": 0}, "on_each_pair's_order": {"agree": 6, "disagree": 0}, "mean_difference": -18.7, "mean_absolute_difference_as_percent_of_the_mean_size": 4.1, "mean_absolute_difference_in_changes_between_members_as_percent_of_their_mean_size": 24.2}, "r²SCAN-D4 against ωB97M-V": {"on_each_member's_sign": {"agree": 4, "disagree": 0}, "on_each_pair's_order": {"agree": 6, "disagree": 0}, "mean_difference": -18.0, "mean_absolute_difference_as_percent_of_the_mean_size": 5.8, "mean_absolute_difference_in_changes_between_members_as_percent_of_their_mean_size": 42.4}, "ωB97M(2) against ωB97M-V": {"on_each_member's_sign": {"agree": 4, "disagree": 0}, "on_each_pair's_order": {"agree": 6, "disagree": 0}, "mean_difference": 6.25, "mean_absolute_difference_as_percent_of_the_mean_size": 1.5, "mean_absolute_difference_in_changes_between_members_as_percent_of_their_mean_size": 16.5}, "CCSD(T) against ωB97M-V": {"on_each_member's_sign": {"agree": 4, "disagree": 0}, "on_each_pair's_order": {"agree": 6, "disagree": 0}, "mean_difference": 13.0, "mean_absolute_difference_as_percent_of_the_mean_size": 2.8, "mean_absolute_difference_in_changes_between_members_as_percent_of_their_mean_size": 20.2}}}, {"quantity": "the length of the bond that breaks, in Å", "methods_and_checks": ["Relaxed in PBE0-D3(BJ), in the DFT code. On 33 measured gas-phase bond lengths, PBE0-D3(BJ) is off by a mean of 0.009 Å (0.5%), and passes the marks that were set beforehand."], "members": [{"member": "Ti(NEt2)(OMe)3", "PBE0-D3(BJ)": 1.802}, {"member": "Zr(NEt2)(OMe)3", "PBE0-D3(BJ)": 1.934}, {"member": "Hf(NEt2)(OMe)3", "PBE0-D3(BJ)": 1.922}, {"member": "Si(NEt2)(OMe)3", "PBE0-D3(BJ)": 1.636}]}]}